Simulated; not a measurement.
{"formula": "W2PdPt8", "space_group": "C2/m", "property": "relaxed structure and formation energy", "method": {"name": "r²SCAN", "program": "our DFT code", "known_error": "On alloys and other crystals with few anions or none in our tests, it missed measured formation enthalpies by 0.05 eV per atom and volumes by 1.5% on average. Its competing phases and elements may have used any of our builds. Put on one zero, their energies agreed within 0.13 meV per atom in nine of ten, but about one magnetic run in fifty ended in another state."}, "notes": ["A learned potential took the relaxation's first steps, and DFT finished it. No distortion of lower symmetry was looked for, except any that an order of spins or orbitals brings, so the crystal may be unstable against one.", "The values with spin–orbit coupling rest on a further run, with no atom moved. All the others leave it out. In our tests on six compounds, our DFT code and VASP differed by 0.01 eV per atom on average in the coupling's effect on the formation energy.", "The hull is built from a list of measured and predicted phases of these elements, in the same method. Most of those were relaxed by a learned potential and then loosely by DFT, which in a few left the potential's cell as it was.", "In our tests the cohesive energies of 22 transition metals missed by 0.4 eV per atom on average, and a compound carries its elements' errors in proportion.", "The states at the Fermi level are averaged over about 0.1 eV.", "A label such as Pt1 counts that element's sites, in the structure's order.", "The formation energy is relative to bcc W, fcc Pd (ferromagnetic in r²SCAN, unlike the real metal; the moments lower that metal by about 10 meV per Pd atom) and fcc Pt.", "Our list of phases has no other structure of this formula, so none was compared."], "structure": {"cell": {"a": 14.21, "b": 3.917, "c": 6.246, "beta": 104.88}, "sites": [["W", "4i", 0.2735, 0, 0.3586], ["Pd", "2a", 0, 0, 0], ["Pt", "4i", 0.0969, 0, 0.4588], ["Pt", "4i", 0.1833, 0, 0.9152], ["Pt", "4i", 0.358, 0, 0.8024], ["Pt", "4i", 0.4508, 0, 0.2729]], "relaxed_in": "r²SCAN", "before_relaxation": {"source": "a calculated one from the Alexandria database", "space_group": "C2/m", "cell": {"a": 14.312, "b": 3.948, "c": 6.297, "beta": 105.04}, "sites": [["W", "4i", 0.2738, 0, 0.3577], ["Pd", "2a", 0, 0, 0], ["Pt", "4i", 0.0972, 0, 0.4587], ["Pt", "4i", 0.1831, 0, 0.9144], ["Pt", "4i", 0.3579, 0, 0.8027], ["Pt", "4i", 0.4511, 0, 0.2729]]}}, "values": {"formation_energy_eV_per_atom": -0.216, "energy_above_hull_meV_per_atom": 40, "cohesive_energy_eV_per_atom": 6.17, "band_gap_eV": 0.0, "states_at_fermi_level_per_eV_per_atom": 0.8, "unenhanced_sommerfeld_coefficient_mJ_per_K2_per_mol_of_atoms": 1.9, "density_g_per_cm3": 20.12, "volume_Å3_per_atom": 15.27, "magnetic_order": "none", "formation_energy_with_spin_orbit_eV_per_atom": -0.198, "band_gap_with_spin_orbit_eV": 0.0, "states_at_fermi_level_with_spin_orbit_per_eV_per_atom": 0.78, "dimensions_of_bonding": 3, "is_polar": false, "nearest_neighbours_Å": {"W–Pt": 2.71, "Pt–Pt": 2.73, "Pd–Pt": 2.79}, "neighbours": {"W": "10 Pt at 2.71 to 2.77 Å and 2 W at 2.83 Å [cuboctahedron]", "Pd": "12 Pt at 2.79 to 2.86 Å [cuboctahedron]", "Pt1": "8 Pt at 2.73 to 2.93 Å, 3 W (2 at 2.73 and 1 at 2.74 Å) and 1 Pd at 2.84 Å [cuboctahedron]", "Pt2": "3 W (1 at 2.74 and 2 at 2.77 Å), 8 Pt at 2.74 to 2.80 Å and 1 Pd at 2.79 Å [cuboctahedron]", "Pt3": "3 W (2 at 2.71 and 1 at 2.72 Å), 7 Pt at 2.73 to 2.90 Å and 2 Pd at 2.86 Å [cuboctahedron]", "Pt4": "1 W at 2.71 Å, 9 Pt at 2.77 to 2.90 Å and 2 Pd at 2.80 Å [cuboctahedron]"}, "shortest_distances_of_other_pairs_Å": {"Pd–Pd": 3.92, "W–Pd": 3.96}, "lowest_mixture_of_other_formulas": [{"formula": "WPt4", "space_group": "I4/m", "share_of_atoms": 0.795, "formation_energy_eV_per_atom": -0.276, "structure_is_by_analogy": true}, {"formula": "WPd4Pt4", "space_group": "I4/mmm", "share_of_atoms": 0.204, "formation_energy_eV_per_atom": -0.179, "structure_is_from": "Alexandria"}], "energy_above_that_mixture_meV_per_atom": 40}, "notes_on_the_results": {"notes": ["No lower state came from starting with parallel or opposed spins."]}, "run_times": {"relaxation_and_ground_state": ["The learned potential PET-MAD, first guess at the structure, which DFT may not use (11 atoms): 12 s on 4 vCPUs (AMD EPYC).", "Our DFT code, r²SCAN single point, 4 runs (11 atoms): from 26 s (200 k-points, light settings) to 43 s (72 k-points, spin-polarised) on 4 vCPUs (Intel Xeon), summing to 2.1 min.", "Our DFT code, r²SCAN single point, 9 runs: from 13 s (11 atoms, 200 k-points, spin-polarised, light settings) to 82 s (22 atoms, 144 k-points, spin-polarised, light settings) on 16 vCPUs (Intel Xeon), summing to 5.3 min.", "Our DFT code, r²SCAN relaxation (11 atoms, 225 k-points, 5 steps): 23 s on 16 vCPUs (Intel Xeon).", "Our DFT code, r²SCAN single point with band energies (11 atoms, 280 k-points, bands at 383 k-points): 28 s on 16 vCPUs (Intel Xeon).", "Our DFT code, r²SCAN single point with density of states (11 atoms, 135 k-points, 1,080-point k-mesh for the density of states): 16 s on 16 vCPUs (Intel Xeon).", "Our DFT code, r²SCAN+SOC single point with density of states (11 atoms, 135 k-points, 1,080-point k-mesh for the density of states): 83 s on 16 vCPUs (Intel Xeon).", "Together these used 2.2 vCPU-hours."]}}